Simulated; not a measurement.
{"formula": "V2WRh9", "space_group": "R-3m", "property": "optical response and colour of a metal", "method": {"name": "r²SCAN", "program": "dft", "known_error": "In our tests on 21 metals, its reflectance near 633 nm missed the measured one by 4 percentage points in the median, but by 19 to 28 in copper, TiN and AuAl₂, and in an earlier test by 38 in VN."}, "notes": ["The spectrum is that of independent particles, without local fields or spin–orbit coupling. The free electrons' damping isn't calculated, but taken as 0.1 eV. The transitions between bands are smeared by 0.1 eV, and their lifetimes, which would smooth peaks and dips, are left out.", "A reflectance is a flat surface's at normal incidence, and the colour is that of its mirror reflection in daylight. They and ε are means over polarisations. The film is free-standing and has that mean ε, and the sunlight is AM1.5G. The sphere is far smaller than the wavelength, and a value for a range is a mean over photon energy.", "The lowest plasmon is taken as the first energy at which ε₁ rises through zero with an ε₂ under 2, or under 5 if that zero is sharp. The strongest peak of energy loss can lie far higher. Over 8 eV ε₁ often grazes zero, so the plasmon can be many eV wide, and another zero could have counted. Its energy hasn't been tested against measurement."], "values": {"unscreened_plasma_energy_of_free_electrons_eV": 4.46, "least_unscreened_plasma_energy_over_polarisations_eV": 4.1, "polarisation_of_plasmon_and_onset": "across c", "lowest_plasmon_eV": 9.98, "interband_onset_eV": null, "reflectance_percent": {"450 nm": 73, "550 nm": 72, "633 nm": 70, "650 nm": 70}, "permittivity_at_633_nm": {"ε1": 3.1, "ε2": 64}, "interband_ε2": {"0.5 eV": 65, "0.75 eV": 51, "1 eV": 48, "1.25 eV": 50, "1.5 eV": 58, "2 eV": 63, "3 eV": 31, "5 eV": 7.4}, "colour_CIELAB": {"L*": 88, "a*": -1, "b*": -1, "C*": 2}, "sunlight_absorbed_by_an_opaque_piece_percent": 31, "daylight_through_a_10_nm_film_percent": 5, "width_of_hyperbolic_range_eV": 0.0, "absorption_of_a_small_sphere_in_water_um2_per_um3": {"400 to 700 nm": 5.2, "700 to 1350 nm": 2.0}, "mean_interband_ε2_from_800_to_2500_nm": 52}, "structure": {"cell": {"a": 5.397, "c": 19.492}, "sites": [["V", "6c", 0, 0, 0.2181], ["W", "3a", 0, 0, 0], ["Rh", "9e", 0.5, 0, 0], ["Rh", "18h", 0.1665, 0.8335, 0.5552]], "relaxed_in": "r²SCAN", "starting_structure": "a calculated one, made by putting other elements into a structure from the Materials Project or the Crystallography Open Database and relaxing it with the learned potential PET-OMat"}, "ground_state": {"method": "r²SCAN", "program": "dft", "energy_above_hull_meV_per_atom": 2, "magnetic_order": "none"}, "notes_on_the_results": {"notes": ["The free electrons' plasma energy is 4.46 eV (4.6 across c and 4.1 along c). The plasmon is given for light polarised across c, where the crystal conducts best. That polarisation's ε₁ first rises through zero at 0.63 eV, but with an ε₂ of 63 that is too damped to count as a plasmon. The lowest zero that is sharp, or has little loss, is the plasmon at 9.98 eV.", "Up to 8 eV, the mean ε₂ of the transitions between bands has a local peak of 69 at 1.8 eV. For light polarised across c, the ε₂ of the transitions between bands is already over 1 at 0.3 eV, the lowest energy that is looked at, so no onset is given. A clear window, in which it stays under 1 just above the plasmon, is looked for only where the plasmon lies under 5 eV.", "The absorption of a small sphere of it in water has no strong, clear peak between 0.5 and 5 eV, but rises to 47 μm² per μm³ by 5 eV. The sphere's plasmon needs ε₁ near −3.5 and a small ε₂.", "From 0.63 eV to 0.73 eV, ε₁ is negative for one polarisation and positive for another, and that is the widest of several such stretches. But to count as hyperbolic it has to be larger in size than ε₂ in both, and no such range is 0.05 eV wide. Within that stretch it comes nearest at 0.69 eV, where ε is 7.6 + 59i across c and −8.4 + 52i along c."]}, "run_times": {"this_property": ["r²SCAN single point with independent-particle optics (12 atoms, 432 k-points, 210 bands, k·p interpolation between the k-points): 3.2 min on 4 vCPUs (AMD EPYC)."]}}